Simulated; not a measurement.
{"formula": "Ti2Te3", "space_group": "C2/m", "property": "plasma frequency and Fermi velocity", "method": {"name": "r²SCAN", "program": "The DFT code and BoltzTraP2 26.3.1", "known_error": "In our tests on 28 metals, its plasma frequencies missed the measured ones by 13% in the median and were mostly too high, most of all in the magnets Fe and FeSn, at 1.7 and 2.6 times the measured."}, "notes": ["BoltzTraP2 interpolated the bands from 637 irreducible k-points. The sums over the Fermi surface are at 300 K, without spin–orbit coupling. The plasma frequency is Drude's, unscreened. All electrons are taken to have one mean free path λ, which isn't calculated. Correlations that make electrons heavier are left out.", "These are the figures of the magnetic order that is given, and can change much with that order.", "The remaining notes are on the crystal's structure and ground state.", "r²SCAN can give a metal moments that are too large, or that the real one lacks, and can choose the wrong order."], "caution": "The crystal's structure or ground state is in some doubt; see the notes after the results.", "structure": {"cell": {"a": 14.69, "b": 3.898, "c": 10.679, "beta": 122.88}, "sites": [["Ti", "4i", 0.1457, 0, 0.3588], ["Ti", "4i", 0.2518, 0, 0.1381], ["Te", "4i", 0.1019, 0, 0.8307], ["Te", "4i", 0.3641, 0, 0.4646], ["Te", "4i", 0.3797, 0, 0.8453]], "relaxed_in": "r²SCAN", "starting_structure": "a calculated one from the Alexandria database"}, "values": {"plasma_frequency_eV": 1.34, "rms_fermi_velocity_1e5_m_per_s": 1.87, "resistivity_times_mean_free_path_1e-16_ohm_m2": 56.6, "lowest_plasma_frequency_eV": 0.85, "highest_plasma_frequency_eV": 1.8, "resistivity_times_mean_free_path_along_best_axis_1e-16_ohm_m2": 34.9, "resistivity_times_mean_free_path_along_worst_axis_1e-16_ohm_m2": 116, "spin_polarisation_of_current_percent": 65}, "ground_state": {"method": "r²SCAN", "program": "dft", "energy_above_hull_meV_per_atom": 24, "magnetic_order": "ferromagnetic"}, "notes_on_the_results": {"notes": ["The plasma frequency is 1.80 eV along b, 1.19 at 7° from the normal to the ab plane and 0.85 at 7° from a, with a root mean square of 1.34.", "The resistivity times λ is 34.9 × 10⁻¹⁶ Ω m² along b, 63.5 at 9° from the normal to the ab plane and 116 at 9° from a, with a harmonic mean of 56.6.", "The mean plasma frequency is 1.21 eV for the majority spin and 0.56 eV for the minority spin, which add in squares. In these sums the two spins have 0.47 and 0.04 states per eV and atom, with root-mean-square velocities of 1.76 and 2.90 × 10⁵ m/s. With one relaxation time, the current's spin polarisation is 65%, in favour of the majority spin.", "The remaining notes are on the crystal's structure and ground state.", "Another structure of this formula, one built by analogy with a form of Ti₂Se₃, in space group P-31c, lies 18 meV per atom below the crystal."]}, "run_times": {"this_property": ["r²SCAN single point with band energies, 5 runs (10 atoms, 400 k-points, spin-polarised): from 35 s (bands at 88 k-points) to 53 s (bands at 320 k-points) on 16 vCPUs (AMD EPYC), summing to 3.7 min.", "BoltzTraP2, band interpolation and Boltzmann transport, 3 runs (10 atoms, 14 bands): from 4 s (88 irreducible k-points) to 6 s (637 irreducible k-points) on 4 vCPUs (AMD EPYC), summing to 15 s.", "Together these used 61 vCPU-minutes."]}}